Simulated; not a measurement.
{"formula": "CaIn3Bi2", "space_group": "C2/c", "property": "plasma frequency and Fermi velocity", "method": {"name": "r²SCAN+rVV10", "program": "The DFT code and BoltzTraP2 26.3.1", "known_error": "In our tests on 28 metals, its plasma frequencies missed the measured ones by 13% in the median and were mostly too high, most of all in the magnets Fe and FeSn, at 1.7 and 2.6 times the measured."}, "notes": ["BoltzTraP2 interpolated the bands from 3466 irreducible k-points. The sums over the Fermi surface are at 300 K, without spin–orbit coupling. The plasma frequency is Drude's, unscreened. All electrons are taken to have one mean free path λ, which isn't calculated. Correlations that make electrons heavier are left out."], "values": {"plasma_frequency_eV": 3.94, "rms_fermi_velocity_1e5_m_per_s": 7.28, "resistivity_times_mean_free_path_1e-16_ohm_m2": 25.3, "lowest_plasma_frequency_eV": 3.49, "highest_plasma_frequency_eV": 4.46, "resistivity_times_mean_free_path_along_best_axis_1e-16_ohm_m2": 21.0, "resistivity_times_mean_free_path_along_worst_axis_1e-16_ohm_m2": 31.4}, "structure": {"cell": {"a": 12.053, "b": 6.645, "c": 9.349, "beta": 113.01}, "sites": [["Ca", "4e", 0, 0.2412, 0.25], ["In", "4e", 0, 0.7407, 0.25], ["In", "8f", 0.1542, 0.493, 0.0746], ["Bi", "8f", 0.1638, 0.0072, 0.5845]], "relaxed_in": "r²SCAN+rVV10", "starting_structure": "a calculated one from the Alexandria database"}, "ground_state": {"method": "r²SCAN+rVV10", "program": "dft", "energy_above_hull_meV_per_atom": 66, "magnetic_order": "none"}, "notes_on_the_results": {"notes": ["The plasma frequency is 4.46 eV at 4° from the normal to the bc plane, 3.80 along b and 3.49 at 4° from c, with a root mean square of 3.94. On their own k-mesh, these sums have 0.32 states per eV and atom at the Fermi level.", "The resistivity times λ is 21.0 × 10⁻¹⁶ Ω m² at 2° from the normal to the bc plane, 25.7 along b and 31.4 at 2° from c, with a harmonic mean of 25.3."]}, "run_times": {"this_property": ["r²SCAN+rVV10 single point with band energies, 10 runs (12 atoms, 144 k-points): from 16 s (bands at 69 k-points) to 94 s (bands at 1,733 k-points) on 16 vCPUs (AMD EPYC), summing to 7.0 min.", "BoltzTraP2, band interpolation and Boltzmann transport, 4 runs (12 atoms): from 4 s (5 bands, 69 irreducible k-points) to 14 s (6 bands, 1,272 irreducible k-points) on 4 vCPUs (AMD EPYC), summing to 33 s.", "BoltzTraP2, band interpolation and Boltzmann transport (12 atoms, 6 bands, 3,466 irreducible k-points): 54 s on 32 vCPUs (AMD EPYC).", "Together these used 2.4 vCPU-hours."]}}